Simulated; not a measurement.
{"formula": "SrZn2AlSn", "space_group": "I4mm", "property": "relaxed structure and formation energy", "method": {"name": "r²SCAN", "program": "dft", "known_error": "On alloys and other crystals with few anions or none in our tests, it missed measured formation enthalpies by 0.05 eV per atom and volumes by 1.5% on average. Its competing phases and elements may have used any of our builds. Put on one zero, their energies agreed within 0.13 meV per atom in nine of ten, but about one magnetic run in fifty ended in another state."}, "notes": ["A learned potential took the relaxation's first steps, and DFT finished it. No distortion of lower symmetry was looked for, except any that an order of spins or orbitals brings, so the crystal may be unstable against one.", "The values with spin–orbit coupling rest on a further run, with no atom moved. All the others leave it out.", "The hull is built from a list of measured and predicted phases of these elements, in the same method. Most of those were relaxed by a learned potential and then loosely by DFT, which in a few left the potential's cell as it was.", "The states at the Fermi level are averaged over about 0.1 eV.", "The formation energy is relative to fcc Sr (ferromagnetic in r²SCAN, unlike the real metal; the moments lower that metal by about 8 meV per Sr atom), hcp Zn, fcc Al and grey Sn.", "Our list of phases has no other structure of this formula, so none was compared.", "r²SCAN puts grey tin, the reference for Sn, about 0.1 eV per atom too far below white tin, the metal (against the real difference in Mehl et al., arXiv:2010.07168). So a metal's formation energy can be about 0.1 eV too high for each Sn atom, as our fit to measured intermetallics also finds, with a wide scatter. That changes its energy above the hull only where elemental Sn is a competing phase."], "values": {"formation_energy_eV_per_atom": -0.353, "energy_above_hull_meV_per_atom": 39, "cohesive_energy_eV_per_atom": 2.67, "band_gap_eV": 0.0, "states_at_fermi_level_per_eV_per_atom": 0.24, "unenhanced_sommerfeld_coefficient_mJ_per_K2_per_mol_of_atoms": 0.56, "density_g_per_cm3": 5.37, "volume_Å3_per_atom": 22.53, "magnetic_order": "none", "formation_energy_with_spin_orbit_eV_per_atom": -0.354, "band_gap_with_spin_orbit_eV": 0.0, "states_at_fermi_level_with_spin_orbit_per_eV_per_atom": 0.24, "dimensions_of_bonding": 3, "is_polar": true, "nearest_neighbours_Å": {"Zn–Al": 2.6, "Al–Sn": 2.73, "Sr–Al": 3.42}, "neighbours": {"Sr": "4 Al at 3.42 Å, 4 Sn at 3.44 Å and 8 Zn (4 at 3.47 and 4 at 3.74 Å)", "Zn": "2 Al at 2.60 Å, 2 Sn at 2.75 Å, 4 Zn at 3.15 Å and 4 Sr (2 at 3.47 and 2 at 3.74 Å) [distorted cuboctahedron]", "Al": "4 Zn at 2.60 Å, 1 Sn at 2.73 Å and 4 Sr at 3.42 Å", "Sn": "1 Al at 2.73 Å, 4 Zn at 2.75 Å and 4 Sr at 3.44 Å"}, "lowest_mixture_of_other_formulas": [{"formula": "SrZnSn", "space_group": "P6_3/mmc", "share_of_atoms": 0.488, "formation_energy_eV_per_atom": -0.62, "structure_is_from": "the Materials Project"}, {"formula": "Sr4Zn51", "space_group": "R-3", "share_of_atoms": 0.256, "formation_energy_eV_per_atom": -0.219, "structure_is_from": "the Materials Project"}, {"formula": "Al", "share_of_atoms": 0.2}, {"formula": "SrSn2", "space_group": "P6_3mc", "share_of_atoms": 0.056, "formation_energy_eV_per_atom": -0.604, "structure_is_by_analogy": true}], "energy_above_that_mixture_meV_per_atom": 39}, "structure": {"cell": {"a": 4.457, "c": 11.346}, "sites": [["Sr", "2a", 0, 0, 0], ["Zn", "4b", 0, 0.5, 0.235], ["Al", "2a", 0, 0, 0.6177], ["Sn", "2a", 0, 0, 0.3773]], "relaxed_in": "r²SCAN", "before_relaxation": {"source": "a calculated one from the Open Quantum Materials Database", "space_group": "I4mm", "cell": {"a": 4.457, "c": 11.454}, "sites": [["Sr", "2a", 0, 0, 0], ["Zn", "4b", 0, 0.5, 0.2377], ["Al", "2a", 0, 0, 0.6204], ["Sn", "2a", 0, 0, 0.3818]]}}, "notes_on_the_results": {"notes": ["No lower state came from starting with parallel spins."]}, "run_times": {"relaxation_and_ground_state": ["The learned potential PET-MAD, first guess at the structure, which DFT may not use (5 atoms): 14 s on 4 vCPUs (AMD EPYC).", "r²SCAN single point, 5 runs (5 atoms): from 5 s (288 k-points, light settings) to 11 s (75 k-points, spin-polarised) on 4 vCPUs (AMD EPYC), summing to 42 s.", "r²SCAN relaxation (5 atoms, 400 k-points, 5 steps): 16 s on 4 vCPUs (AMD EPYC).", "r²SCAN relaxation (5 atoms, 864 k-points, 5 steps): 9 s on 16 vCPUs (AMD EPYC).", "r²SCAN single point with band energies (5 atoms, 400 k-points, bands at 184 k-points): 11 s on 4 vCPUs (AMD EPYC).", "r²SCAN single point with density of states (5 atoms, 243 k-points, 1,944-point k-mesh for the density of states): 11 s on 4 vCPUs (AMD EPYC).", "r²SCAN+SOC single point with density of states (5 atoms, 243 k-points, 1,944-point k-mesh for the density of states): 13 s on 16 vCPUs (AMD EPYC).", "Together these used 12 vCPU-minutes."]}}